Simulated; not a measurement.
{"formula": "Ba3Tm2O5Cl2", "space_group": "I4/mmm", "property": "electronic permittivity and Born charges", "method": {"name": "HSE06 perturbation theory, with the ions held, on the structure from r²SCAN", "program": "our DFT code", "known_error": "In our tests of HSE06 on 19 crystals without moments, the electronic permittivity was typically 2% from the measured one, and at worst 35% too low, but no tested crystal had 4f in the core."}, "notes": ["The indices and the reflectance, at normal incidence, hold well below the gap and above the vibrations, and the polarisability is by Clausius and Mossotti's relation. A single permittivity is a mean over directions, and the single index and the reflectance follow from the mean electronic permittivity. The principal indices are listed lowest first, and the birefringence is their spread.", "Tensors have x along a and y in the plane of a and b, and a Born tensor is that of the atom at its site's listed position, with a row for each direction of the field. An element's sites are numbered in the structure's order.", "The structure's stability wasn't tested in HSE06.", "The remaining notes are on the crystal's structure and ground state.", "Tm is calculated as trivalent, with its 4f electrons held in the core, so their moment and levels are left out. Its PAW file is pslibrary's, regenerated with an added f projector that was set by agreement with VASP.", "Tm's empty 4f level may really lie below the conduction band, and narrow the gap.", "The gap in r²SCAN is usually too narrow, unless a real 4f level lies inside it."], "structure": {"cell": {"a": 4.365, "c": 24.783}, "sites": [["Ba", "2a", 0, 0, 0], ["Ba", "4e", 0, 0, 0.1609], ["Tm", "4e", 0, 0, 0.4159], ["O", "2b", 0, 0, 0.5], ["O", "8g", 0, 0.5, 0.0949], ["Cl", "4e", 0, 0, 0.2958]], "relaxed_in": "r²SCAN", "starting_structure": "a calculated one from the Open Quantum Materials Database"}, "values": {"electronic_permittivity": 3.48, "refractive_index": 1.87, "principal_refractive_indices": [1.859, 1.87, 1.87], "birefringence": 0.011, "reflectance_below_the_gap": 0.091, "electronic_polarisability_Å3_per_formula_unit": 25.5, "electronic_permittivity_tensor": [[3.5, 0, 0], [0, 3.5, 0], [0, 0, 3.46]], "born_charges_e": [{"site": "Ba1", "mean": 2.65, "tensor": [[2.7, 0, 0], [0, 2.7, 0], [0, 0, 2.54]]}, {"site": "Ba2", "mean": 2.62, "tensor": [[2.64, 0, 0], [0, 2.64, 0], [0, 0, 2.57]]}, {"site": "Tm", "mean": 3.6, "tensor": [[3.81, 0, 0], [0, 3.81, 0], [0, 0, 3.18]]}, {"site": "O1", "mean": -2.35, "tensor": [[-1.83, 0, 0], [0, -1.83, 0], [0, 0, -3.41]]}, {"site": "O2", "mean": -2.51, "tensor": [[-3.35, 0, 0], [0, -2.31, 0], [0, 0, -1.86]]}, {"site": "Cl", "mean": -1.35, "tensor": [[-1.23, 0, 0], [0, -1.23, 0], [0, 0, -1.6]]}]}, "ground_state": {"method": "r²SCAN", "program": "our DFT code", "energy_above_hull_meV_per_atom": 0, "magnetic_order_without_4f_moments": "none"}, "run_times": {"this_property": ["Our DFT code, HSE06 single point (12 atoms, 25 k-points): 26 s on 16 vCPUs (AMD EPYC).", "Our DFT code, HSE06 DFPT permittivity and Born charges with their ground state (12 atoms, 25 k-points): 4.1 min on 16 vCPUs (AMD EPYC).", "Together these used 73 vCPU-minutes."]}}